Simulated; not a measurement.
{"formula": "CoPO4", "space_group": "Pnma", "property": "quasiparticle band gap", "method": {"name": "G₀W₀ from r²SCAN, without phonons or spin–orbit coupling, but for the values that name the coupling", "program": "VASP 6.6.1", "known_error": "In our tests on 16 magnetic insulators of 3d metals, G₀W₀ from r²SCAN missed the measured gap, mostly an optical one, by 0.35 eV on average and by 1.1 at worst, and was usually too narrow."}, "notes": ["The d orbitals of Co are filled as in the ground state, but neither r²SCAN nor G₀W₀ has a U.", "VASP gives the quasiparticle levels, in the ground state's magnetic order, and our own scripts extrapolate them in k-points and basis and interpolate them between k-points.", "Coordinates of k are in the reciprocal axes of the conventional cell.", "The remaining notes are on the crystal's structure and ground state.", "r²SCAN+U can choose the wrong magnetic order, or give one to a crystal that really has none."], "caution": "Some of these results are doubtful; see the notes after them.", "structure": {"cell": {"a": 9.592, "b": 5.819, "c": 4.8}, "sites": [["Co", "4c", 0.2312, 0.25, 0.0508], ["P", "4c", 0.4079, 0.25, 0.6133], ["O", "4c", 0.066, 0.25, 0.8465], ["O", "4c", 0.3781, 0.25, 0.301], ["O", "8d", 0.161, 0.5434, 0.2651]], "relaxed_in": "r²SCAN+U (U = 2.3 eV on Co)", "starting_structure": "a calculated one from the Materials Project"}, "values": {"band_gap_eV": 1.97, "gap_type": "indirect, but nearly direct", "valence_top_at": "near k = (0.33, 0.4, 0.42)", "conduction_bottom_at": "zone-boundary point k = (0, 0, 0.5)", "least_direct_gap_eV": 2.01, "least_direct_gap_at": "near k = (0.33, 0.4, 0.42)", "numerical_error_eV": 0.12, "band_gap_with_spin_orbit_eV": 1.97, "band_gap_in_r²SCAN_eV": 0.98, "quasiparticle_weight_at_valence_top": 0.6, "quasiparticle_weight_at_conduction_bottom": 0.58}, "ground_state": {"method": "r²SCAN+U", "program": "our DFT code", "energy_above_hull_meV_per_atom": 53, "band_gap_eV": 1.62, "magnetic_order": "antiferromagnetic", "kind_of_order_is_decided_in_this_method": false}, "notes_on_the_results": {"notes": ["Other k-points, in another valley or along a flat band, lie so near an edge in energy that whether the gap is direct is too close to tell.", "In r²SCAN+U the valence-band top lies elsewhere, at the zone-boundary point k = (0.5, 0, 0.5).", "By their charge within the atoms' spheres, at the nearest k-points that were calculated, the states at the top are 61% Co d and 28% O p, and those at the bottom 77% Co d and 12% O p. In these runs r²SCAN's own gap is 0.98 eV. The electrons' permittivity ε∞, in the RPA on r²SCAN's orbitals, is 5.2 on the finest mesh. The quasiparticles' weights Z are 0.60 at the top and 0.58 at the bottom.", "Convergence: meshes of 8 and 12 k-points, with the screening and the empty bands cut off at 100 eV, put the two edge states 2.27 eV apart. Extrapolating the mesh changes that by +0.01 eV, and extrapolating the basis by −0.30 eV. These steps are numerical, and only their sum is G₀W₀'s gap. The basis's effect was found on a coarse mesh, with cutoffs of up to 320 eV, and carried to these states by a fit on their orbitals. The gap's numerical error is about ±0.12 eV, mostly from interpolating between the mesh's k-points.", "With spin–orbit coupling and the spins along c, the gap is 1.97 eV. The shifts are those of like states in PBEsol+U, at the edges' k-points and others near them in energy. They are found in a fixed potential, so any reordering of the d orbitals is left out. Self-consistent r²SCAN+U was tried first, but didn't finish, or didn't reach this state or find its like levels.", "With a weight Z as low as 0.58 the one-step correction is unreliable, which the numerical error doesn't cover.", "The remaining notes are on the crystal's structure and ground state.", "Another structure of this formula, one from the Materials Project in space group Cmcm, lies 38 meV per atom below the crystal."]}, "run_times": {"this_property": ["Our DFT code, r²SCAN+U single point with band energies (24 atoms, 144 k-points, bands at 3 k-points, spin-polarised): 15 s on 16 vCPUs (Intel Xeon)."]}}